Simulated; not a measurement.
{"formula": "KAgCO3", "space_group": "Pcca", "property": "electric field gradients and quadrupole couplings", "method": {"name": "r²SCAN", "program": "dft", "known_error": "In our tests on 74 crystals, 83 quadrupole couplings of various elements lay typically 10% from the measured ones, and within 25% four times in five, though small ones can be far off."}, "notes": ["The gradients are for atoms at rest. Vzz is the tensor's principal value of largest size. A coupling is the size of eQVzz/h, for the isotope's tabulated quadrupole moment Q (Stone, IAEA, INDC(NDS)-0833, 2021). A site's number counts its element's sites in the structure's order.", "The remaining notes are on the crystal's structure and ground state.", "r²SCAN puts Cu's and Ag's filled d levels too high, so such a compound's gap is typically 0.8 to 1.5 eV too narrow, and can close."], "caution": "Some of these results are doubtful; see the notes after them.", "structure": {"cell": {"a": 5.687, "b": 10.29, "c": 5.882}, "sites": [["K", "4c", 0, 0.3615, 0.25], ["Ag", "4d", 0.25, 0, 0.1351], ["C", "4c", 0, 0.7453, 0.25], ["O", "4c", 0, 0.6216, 0.25], ["O", "8f", 0.1429, 0.1944, 0.6149]], "relaxed_in": "r²SCAN", "starting_structure": "a calculated one from the Materials Cloud three-dimensional crystals database, as copied in the data set Massive Atomic Diversity"}, "values": {"sites": {"K": {"Vzz_1e21_V_per_m2": 0.97, "asymmetry": 0.39, "Vzz_axis": "at 90° to its shortest bond (to O)", "isotope": "39K", "quadrupole_coupling_size_MHz": 1.41, "highest_NQR_line_MHz": 0.722}, "Ag": {"Vzz_1e21_V_per_m2": -17.9, "asymmetry": 0.0}, "C": {"Vzz_1e21_V_per_m2": 2.77, "asymmetry": 0.31}, "O1": {"Vzz_1e21_V_per_m2": -12.6, "asymmetry": 0.88, "isotope": "17O", "quadrupole_coupling_size_MHz": 7.83, "highest_NQR_line_MHz": 2.11}, "O2": {"Vzz_1e21_V_per_m2": 12.6, "asymmetry": 0.48, "isotope": "17O", "quadrupole_coupling_size_MHz": 7.83, "highest_NQR_line_MHz": 2.26}}}, "ground_state": {"method": "r²SCAN", "program": "dft", "energy_above_hull_meV_per_atom": 0, "magnetic_order": "none"}, "notes_on_the_results": {"notes": ["Where the asymmetry is near 1, Vzz's sign and axis say little."]}, "run_times": {"this_property": ["r²SCAN single point with electric field gradients (24 atoms, 120 k-points): 8 s on 16 vCPUs (AMD EPYC)."]}}